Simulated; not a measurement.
{"formula": "Cs3Y3HfS8", "space_group": "R-3m", "property": "spin–orbit splittings at the band edges", "method": {"name": "r²SCAN with spin–orbit coupling", "program": "dft", "known_error": "In our tests on 11 semiconductors with no atom heavier than tellurium, r²SCAN's split-off energies were typically 5% under the measured ones (in Carrier and Wei, arXiv:cond-mat/0403409), while its gaps are usually too narrow, and its spin splittings have had only one test against measurement (Sakano et al., arXiv:1205.3005)."}, "notes": ["The bands, and so the gap, were made self-consistent with spin–orbit coupling, with no atom moved.", "The crystal has an inversion, which with time reversal keeps every level twofold, so no band's spins are split.", "The remaining notes are on the crystal's structure and ground state.", "The gap in r²SCAN+rVV10 is typically 20 to 30% too narrow, by our tests."], "structure": {"cell": {"a": 7.907, "c": 24.449}, "sites": [["Cs", "9d", 0.5, 0, 0.5], ["Y", "9e", 0.5, 0, 0], ["Hf", "3a", 0, 0, 0], ["S", "6c", 0, 0, 0.2727], ["S", "18h", 0.1571, 0.8429, 0.0586]], "relaxed_in": "r²SCAN+rVV10", "starting_structure": "a calculated one from the Alexandria database"}, "values": {"r²SCAN_gap_without_the_coupling_eV": 2.25, "r²SCAN_gap_with_the_coupling_eV": 2.21, "valence_top_at": "Γ", "conduction_bottom_at": "Γ", "valence_spin_splitting_meV": 0, "valence_spin_splitting_coefficient_α_eV_Å": 0, "conduction_spin_splitting_meV": 0, "conduction_spin_splitting_coefficient_α_eV_Å": 0}, "ground_state": {"method": "r²SCAN+rVV10", "program": "dft", "energy_above_hull_meV_per_atom": 5, "magnetic_order": "none"}, "notes_on_the_results": {"notes": ["Without the coupling, the valence edge at Γ has three levels within 249 meV. With it, the second pair of levels there lies 71 meV lower than the first, and the third 304 meV lower. The closest fit to one threefold level has a split-off energy of 123 meV. That doesn't count as a value, since unrelated levels can fit an energy so far under their spread by chance.", "Without the coupling, the conduction edge isn't a threefold level that lies clear of the other bands, so it gets no split-off energy."]}, "run_times": {"this_property": ["r²SCAN single point, 2 runs (15 atoms): 14 s (25 k-points) and 23 s (108 k-points) on 4 vCPUs (Intel Xeon).", "r²SCAN single point with band energies (15 atoms, 25 k-points, bands at 38 k-points): 10 s on 16 vCPUs (AMD EPYC).", "r²SCAN single point with band energies (15 atoms, 25 k-points, bands at 3 k-points): 15 s on 4 vCPUs (Intel Xeon).", "r²SCAN+SOC single point with band energies (15 atoms, 25 k-points, with a search for the band edges over many further k-points): 11 s on 16 vCPUs (AMD EPYC).", "Together these used 9.1 vCPU-minutes."]}}